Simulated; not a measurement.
{"formula": "Fe(SeO3)2", "space_group": "P2_1/c", "property": "band gap", "method": {"name": "HSE06, without phonons or spin–orbit coupling", "program": "dft", "known_error": "In our tests on 44 magnetic insulators of 3d metals, HSE06 missed the measured gap, mostly an edge of absorption, by 0.7 eV on average, and was usually too wide."}, "notes": ["The least direct gap is taken within one spin.", "HSE06's band edges were sought on its k-mesh, at points where the ground state's bands lie at or near their edges, and where its own levels pointed to a narrower gap. So a place that symmetry doesn't fix is usually taken from those bands, and is only rough.", "HSE06 can hold up moments and open a false gap in a compound that is really a metal, as many with one d electron or a mixed valence are.", "Coordinates of k are in the reciprocal axes of the conventional cell.", "The remaining notes are on the crystal's structure and ground state.", "r²SCAN+U can choose the wrong magnetic order, or give one to a crystal that really has none."], "values": {"band_gap_eV": 1.14, "gap_type": "indirect", "valence_top_at": "Γ", "conduction_bottom_at": "near k = (0.5, 0.23, −1)", "least_direct_gap_eV": 1.38, "least_direct_gap_at": "near k = (0.5, 0.34, −1)", "sizes_of_the_largest_moments_within_atomic_spheres_μB": {"Fe": 3.46}}, "structure": {"cell": {"a": 5.129, "b": 6.736, "c": 9.28, "beta": 123.83}, "sites": [["Fe", "2a", 0, 0, 0], ["Se", "4e", 0.3167, 0.1722, 0.8079], ["O", "4e", 0.2083, 0.0903, 0.249], ["O", "4e", 0.2821, 0.7156, 0.5789], ["O", "4e", 0.2879, 0.1639, 0.9853]], "relaxed_in": "r²SCAN+U (U = 2.5 eV on Fe)", "starting_structure": "a guess, made by putting other elements into another crystal's structure, and relaxing or resizing it with learned potentials"}, "ground_state": {"method": "r²SCAN+U", "program": "dft", "energy_above_hull_meV_per_atom": 85, "band_gap_eV": 0.22, "magnetic_order": "ferromagnetic"}, "notes_on_the_results": {"notes": ["Both edges belong to the majority spin.", "The remaining notes are on the crystal's structure and ground state.", "The gap depends on the magnetic order: on the k-points of the final runs in r²SCAN+U, an order with opposed spins at +3.5 meV per Fe has a gap about 0.4 eV wider than the given order's."]}, "run_times": {"this_property": ["HSE06 single point with band energies, 2 runs (18 atoms, 36 k-points, bands at 11 k-points, spin-polarised): 54 to 58 s each on 16 vCPUs (AMD EPYC)."]}}